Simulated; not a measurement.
{"formula": "BiCrSbO6", "space_group": "P4_2nm", "property": "orbital make-up of the electronic states", "method": {"name": "r²SCAN+U (U = 1 eV on Cr), with Löwdin's projections of the states", "program": "our DFT code", "known_error": "In our tests on eleven compounds of Cr to Ni, VASP's U, which acts on other orbitals than our DFT code's, gave the d states 1 to 9 points more of the valence edge, in one made the lowest empty state another band's, and moved the d states' centre up by up to 0.4 eV and the anion's p down by up to 0.6 in the five where those were compared, while another choice of orbitals often changes a share by 10 to 60% of itself."}, "notes": ["Our DFT code projects the states on free atoms' orbitals, made orthogonal by Löwdin's method, and our own script averages over energy, so counts and shares are approximate.", "A shell's centre is the mean energy of the middle 80% of its filled states, over all its element's atoms, and its marks are the means around their 10% and 90% points. Its count includes its share of the bonds, so a formally empty shell has one too.", "What a shell has below the lowest energy that is counted, as in the 2s bands of N, O and F, is left out, so its count can be short.", "Energies are from the valence-band top, and states are counted down to −12 eV, or −17 for Bi 6s and Sb 5s. A shell may have gaps between its marks, so its centre is a mean and needn't be a level. Weight in a distant band can pull a mark far out, and the centre too.", "The U lowers the filled states of the shell that it acts on and raises the empty ones, so these figures depend on its size.", "The shares of the highest filled and the lowest empty state are means over any states that are degenerate with them. Those within 0.3 eV can differ, since a flatter band nearby can outweigh that state.", "The rest of the states lies in shells that aren't named, such as most elements' outer s, or in no orbital, as between the atoms. Most metals' empty p shells aren't projected on, so their neighbours' counts and shares take in part of that weight.", "These states are calculated without spin–orbit coupling, which would split Bi 6p and Sb 5p.", "The remaining notes are on the crystal's structure and ground state.", "A non-collinear magnetic order, of which none was calculated, may be lower.", "In our tests on oxides, the gap in r²SCAN with a U missed measured ones by 0.5 eV on average, and was about as often too wide as too narrow.", "r²SCAN+U can choose the wrong magnetic order, or give one to a crystal that really has none."], "caution": "The crystal's structure or ground state is in some doubt; see the notes after the results.", "values": {"filled_shells": {"Bi 6s": {"electrons_per_atom": 1.5, "centre_eV": -8.7, "lower_mark_eV": -10.9, "upper_mark_eV": -0.3}, "Bi 6p": {"electrons_per_atom": 1.2, "centre_eV": -5.22, "lower_mark_eV": -7.0, "upper_mark_eV": -3.0}, "Cr 3d": {"electrons_per_atom": 4.0, "centre_eV": -2.81, "lower_mark_eV": -5.7, "upper_mark_eV": -0.8}, "Sb 5s": {"electrons_per_atom": 0.7, "centre_eV": -9.27, "lower_mark_eV": -10.7, "upper_mark_eV": -7.0}, "Sb 5p": {"electrons_per_atom": 1.1, "centre_eV": -5.94, "lower_mark_eV": -6.9, "upper_mark_eV": -3.7}, "O 2p": {"electrons_per_atom": 5.0, "centre_eV": -3.81, "lower_mark_eV": -7.0, "upper_mark_eV": -1.7}}, "shares_within_0.3_eV_of_the_valence_band_top_percent": {"O 2p": 59, "Bi 6s": 24, "Cr 3d": 10, "Sb 5p": 1, "Sb 5s": 1, "the rest": 5}, "shares_within_0.3_eV_of_the_conduction_band_bottom_percent": {"O 2p": 60, "Bi 6s": 23, "Cr 3d": 9, "Sb 5s": 1, "Sb 5p": 1, "Bi 6p": 1, "the rest": 6}, "shares_of_the_highest_filled_state_percent": {"O 2p": 62, "Bi 6s": 23, "Cr 3d": 8, "Sb 5p": 1, "Sb 5s": 1, "the rest": 5}, "shares_of_the_lowest_empty_state_percent": {"O 2p": 59, "Bi 6s": 22, "Cr 3d": 8, "Sb 5p": 1, "Sb 5s": 1, "Bi 6p": 1, "the rest": 7}}, "structure": {"cell": {"a": 4.777, "c": 9.63}, "sites": [["Bi", "2a", 0, 0, 0], ["Cr", "2a", 0, 0, 0.3305], ["Sb", "2a", 0, 0, 0.6674], ["O", "4c", 0.1752, 0.1752, 0.5001], ["O", "4c", 0.2032, 0.2032, 0.8174], ["O", "4c", 0.2028, 0.2028, 0.1816]], "relaxed_in": "r²SCAN+U (U = 1 eV on Cr)", "starting_structure": "a calculated one from the Alexandria database"}, "ground_state": {"method": "r²SCAN+U", "program": "our DFT code", "energy_above_hull_meV_per_atom": 121, "magnetic_order": "antiferromagnetic"}, "notes_on_the_results": {"notes": ["The remaining notes are on the crystal's structure and ground state.", "The electrons with a U may settle in several states, and this is the lowest that a search found in this cell.", "The ground state's band edges weren't searched for again with spin–orbit coupling, so its gap with that may be too wide."]}, "run_times": {"this_property": ["Our DFT code, r²SCAN+U single point with density of states (36 atoms, 54 k-points, 432-point k-mesh for the density of states, spin-polarised): 9.1 min on 16 vCPUs (AMD EPYC)."]}}